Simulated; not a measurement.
{"property": "how strain changes a hop's barrier", "host": "θ-Al2O3", "formula": "Al2O3", "defect": "an interstitial La", "symbol": "La_i", "method": "Plane-wave PAW DFT, in a supercell of 190 sites with one k-point away from Γ, Gaussian smearing of 0.01 eV and no symmetry, at 0 K and without vibrations, dispersion or spin–orbit coupling. The starts are the lowest form and the highest saddle of the lowest path for long-range travel that a search with elastic bands had found in r²SCAN, without strain and with an older build. r²SCAN relaxed the atoms to 0.005 eV/Å without strain, and to 0.01 at each strain of the series. The saddle, to twice those forces, came from a minimum-mode search that tested its curvature and order once but not its ends, and was mostly followed by relaxations across that mode and our own Newton steps along it. HSE06 and PBEsol each moved the atoms again, without strain. Each method has its own lattice and elastic constants, and its cutoff's middle is 570 eV in r²SCAN, 510 eV in HSE06 and 510 eV in PBEsol. Each relaxed cell was searched for lower electronic states. A strained one starts from the unstrained structure and magnetic order, so another form may come lower under strain. Dipoles come from the stress less the perfect supercell's, averaged over the defect's own symmetry. Charged formation energies have Kumagai and Oba's correction, with r²SCAN's static permittivity and its slope in the strain. Their dipoles take the band edge's own slope, in place of the program's estimated offset. A barrier is a plain difference of energies.", "known_error": "This kind missed its check against measurements. The main methods missed five measured migration volumes, all small, by 93% of their mean size on average. Only one was in a host with a gap, germanium, where r²SCAN has the right sign but over twice the size. No saddle's anisotropy was checked. A migration volume can depend on the supercell's size, mostly in oxides and Ge. In r²SCAN a larger supercell changed 13 of 77 migration volumes by over 10% and 0.5 Å³, with a median of 19% among those. Ten of them were among the 32 in oxides, and two among the five in Ge.", "definitions": "Strain and stress are positive in tension. The conventional cell's a lies along x and its b in the plane of x and y, and tensors are listed as xx, yy, zz, yz, xz and xy. The elastic dipole is minus the formation energy's slope in the strain, with the atoms' chemical potentials fixed. The relaxation volume is that energy's slope in the pressure, where 1 Å³ is 6.24 meV/GPa. It's the crystal's change of volume at a fixed number of sites. An atom's listed neighbours are only its nearest, and may leave out bonds that are over about a tenth longer. A charged defect's values depend on where its electrons go, and have the Fermi level tied to the valence band's top unless they name the conduction band. Where a strain splits either edge, dipoles and slopes take its mean. The barrier is the saddle's energy over the lowest form's, which needn't lie beside it, and leaves out the defect's formation. The migration dipole is the saddle's less the mean over the lowest form's orientations, and a positive migration volume means that pressure raises the barrier. Under biaxial strain the crystal is a film on the named plane with a free face, and under uniaxial stress a bar along the named direction with free sides, both by linear elasticity.", "notes": ["In its lowest form the added La has taken a site of Al, and the lattice nearby has made room for the Al that it ousted.", "Another form lay within 0.15 eV of the lowest, and could fall below it under strain.", "This charge needn't be the stable one at a given Fermi level.", "Without strain, one such path runs only along one line, or any equivalent one, and the search found none as low that spreads further.", "At a biaxial strain of -2% in r²SCAN, the saddle may have changed its form, as an atom moved 0.40 Å."], "host_crystal": {"space_group": "C2/m", "a_b_c_Å": {"r²SCAN": [11.809, 2.91, 5.621], "HSE06": [11.802, 2.908, 5.615], "PBEsol": [11.814, 2.919, 5.635]}, "β_in_r²SCAN_degrees": 104.1, "volume_per_atom_Å3": {"r²SCAN": 9.37, "HSE06": 9.35, "PBEsol": 9.42}, "bulk_modulus_GPa": {"r²SCAN": 203, "HSE06": 203, "PBEsol": 190}, "elastic_constants_in_r²SCAN_GPa": {"C11": 298, "C12": 123, "C13": 147, "C15": -30, "C22": 428, "C23": 71, "C25": 16, "C33": 444, "C35": 17, "C44": 83, "C46": 23, "C55": 113, "C66": 133}, "band_gap_eV": {"r²SCAN": 5.57, "HSE06": 6.6, "PBEsol": 4.55}, "gap_under_pressure_meV_per_GPa": {"r²SCAN": 44.9, "HSE06": 45.4, "PBEsol": 44.9}}, "lowest_form": {"charge": 3, "net_spin_μB": 0, "structure_in_r²SCAN": {"point_group_within_0.1_Å": "1", "in_words": "One La has 6 O at 2.19 to 2.45 Å, 1 O at 2.67 Å and 5 Al at 3.02 to 3.14 Å, and lies 0.44 Å from a site of Al, which in the perfect crystal has 6 neighbours at a mean 1.93 Å. One Al lies between the sites, with 4 O at 1.67 to 1.84 Å. One Al lies between the sites, with 6 O at 1.79 to 2.05 Å. A site of Al, which in the perfect crystal has 4 neighbours at a mean 1.76 Å, is empty, with 4 O at 1.69 to 1.86 Å from its middle. A site of Al, which in the perfect crystal has 4 neighbours at a mean 1.76 Å, is empty, with 1 O at 1.31 Å, 1 O at 1.67 Å and 2 O at 1.94 to 1.98 Å from its middle. In all, the count of empty sites is 2, and that of guests and atoms off their own sites 4. The host's other largest moves are O by 0.65 Å, O by 0.55 Å, O by 0.50 Å and Al by 0.44 Å.", "nearest_atoms_Å": ["Al -1.67 0.31 -2.28", "Al 0.47 0.38 -0.33", "La -1.61 -1.25 1.22", "Al 2.09 0.05 1.78", "O 0.70 -0.99 1.19", "O -0.69 0.26 -3.63", "O 0.15 1.63 1.04", "O -1.41 0.43 -0.56", "O 1.49 0.28 3.34", "O 0.66 -1.13 -1.39", "O 0.76 1.70 -1.50", "O 2.38 0.34 0.02", "O -2.97 -1.00 -2.33", "O -3.01 1.57 -2.36", "O -2.23 -3.12 2.19", "O -2.22 0.68 2.15", "O -1.61 -2.78 -0.64", "O -3.79 -1.19 0.10", "Al -3.81 0.26 -1.00", "O -0.81 -1.21 3.77"]}, "Bader_charges_and_volumes_in_r²SCAN": "La +2.10 e and 16.0 Å³; Al +2.56 e and 3.5 Å³; Al +2.60 e and 3.1 Å³; the perfect host's Al +2.59 e and 3.3 Å³; the perfect host's O -1.73 e and 13.4 Å³", "elastic_dipole_eV": {"r²SCAN": [31.1, 27.7, 45.6, -0.5, -2.9, 2.5], "HSE06": [30.8, 27.3, 45.2, -0.6, -2.6, 2.4], "PBEsol": [26.5, 24.4, 43.4, -0.3, -3.3, 2.2]}, "relaxation_volume_Å3": {"r²SCAN": 26.6, "HSE06": 26.3, "PBEsol": 25.2}, "relaxation_volume_with_the_Fermi_level_at_the_conduction_band_Å3": {"r²SCAN": 48.2, "HSE06": 48.2, "PBEsol": 46.7}}, "saddle": {"charge": 3, "net_spin_μB": 0, "structure_in_r²SCAN": {"point_group_within_0.1_Å": "1", "in_words": "One La lies between the sites, with 4 O at 2.10 to 2.33 Å, 3 O at 2.57 to 2.70 Å, 3 Al at 2.80 to 2.85 Å and 1 O at 2.95 Å. One Al lies between the sites, with 6 O at 1.79 to 1.97 Å and 1 Al at 2.46 Å. One Al lies between the sites, with 4 O at 1.71 to 1.82 Å and 1 Al at 2.46 Å. A site of Al, which in the perfect crystal has 4 neighbours at a mean 1.76 Å, is empty, with 1 O at 1.38 Å, 1 O at 1.60 Å, 1 O at 1.86 Å and 1 O at 2.05 Å from its middle. A site of Al, which in the perfect crystal has 4 neighbours at a mean 1.76 Å, is empty, with 2 O at 1.70 to 1.76 Å, 1 O at 2.04 Å and 1 O at 2.24 Å from its middle. The host's other largest moves are Al by 0.71 Å, O by 0.55 Å, O by 0.51 Å and Al by 0.45 Å.", "nearest_atoms_Å": ["Al -0.13 0.10 0.04", "Al -2.41 0.46 0.87", "La 2.45 -0.65 -0.85", "O -0.85 1.35 1.19", "O -0.45 -1.30 1.29", "O 0.34 1.37 -1.27", "O -2.80 0.02 2.47", "O -1.81 0.01 -0.71", "O 0.26 -1.29 -1.30", "O 1.43 0.17 0.90", "O -3.94 1.40 0.54", "O 2.98 0.14 -2.72", "O 4.51 -1.46 -0.56", "O 2.71 -2.73 -2.33", "O 1.67 -2.76 0.60", "O 4.21 1.39 -0.66", "Al 4.84 0.16 -2.06", "Al 0.74 -2.93 -0.87"]}, "Bader_charges_and_volumes_in_r²SCAN": "La +2.05 e and 15.8 Å³; Al +2.59 e and 2.9 Å³; Al +2.58 e and 3.3 Å³", "elastic_dipole_eV": {"r²SCAN": [51.8, 22.6, 52.3, -1.1, -7.1, 0.5], "HSE06": [51.2, 22.4, 51.5, -1.0, -6.3, 0.5], "PBEsol": [45.1, 20.3, 49.6, -0.7, -5.9, 0.0]}, "relaxation_volume_Å3": {"r²SCAN": 33.6, "HSE06": 33.3, "PBEsol": 32.3}, "relaxation_volume_with_the_Fermi_level_at_the_conduction_band_Å3": {"r²SCAN": 55.2, "HSE06": 55.2, "PBEsol": 53.9}}, "hop": {"largest_moves_between_its_ends": "Al by (-1.3, -0.1, 1.0) Å, Al by (-0.9, 0.5, -0.1) Å and La by (-0.3, -0.9, -0.3) Å", "barrier_eV": {"r²SCAN": 1.68, "HSE06": 1.56, "PBEsol": 1.5}, "migration_dipole_eV": {"r²SCAN": [20.7, -5.0, 6.8, -1.1, -4.2, 0.5], "HSE06": [20.5, -4.8, 6.4, -1.0, -3.7, 0.5], "PBEsol": [18.7, -4.1, 6.2, -0.7, -2.6, 0.0]}, "migration_volume_Å3": {"r²SCAN": 7.1, "HSE06": 7.1, "PBEsol": 7.2}, "slopes_of_the_barrier": {"meV_per_%_of_biaxial_strain": {"(0 0 1)": {"r²SCAN": -115, "HSE06": -118, "PBEsol": -106}}, "meV_per_%_of_strain_under_uniaxial_stress": {"[1 0 0]": {"r²SCAN": -184, "HSE06": -185, "PBEsol": -166}}}, "classical_rates_with_an_assumed_prefactor_of_1e13_per_s": {"at_400_°C": {"log10_of_hops_per_s": {"r²SCAN": 0.4, "HSE06": 1.4, "PBEsol": 1.8}, "factor_at_1_GPa_of_pressure": {"r²SCAN": 0.47, "HSE06": 0.47, "PBEsol": 0.46}, "range_of_the_methods_in_decades": 1.3}}}, "agreement_of_the_methods": "Each of the defect's volumes and slopes has 3 methods. Of the 7 that aren't close to zero, they agree on every sign, and their range is a median 4% of the largest size.", "series_in_r²SCAN": {"hydrostatic_pressure": {"volume_change_%": [-1.5, 0.0, 1.5], "pressure_GPa": [3.14, 0.0, -2.97], "lowest_form": {"mean_distance_from_La_to_its_6_nearest_O_Å": [2.334, 2.343, 2.352]}, "saddle": {"mean_distance_from_La_to_its_4_nearest_O_Å": [2.199, 2.209, 2.218]}, "barrier_eV": [1.811, 1.676, 1.544]}, "biaxial_strain_on_(0 0 1)": {"strain_%": [-2.0, -1.0, 0.0, 1.0, 2.0], "stress_GPa": [-8.51, -4.3, 0.0, 4.27, 8.45], "volume_change_per_unit_strain": 1.5, "lowest_form": {"mean_distance_from_La_to_its_6_nearest_O_Å": [2.323, 2.333, 2.343, 2.351, 2.36]}, "saddle": {"mean_distance_from_La_to_its_4_nearest_O_Å": [2.189, 2.199, 2.209, 2.219, 2.231]}, "barrier_eV": [1.835, 1.774, 1.676, 1.564, 1.49]}, "uniaxial_stress_along_[1 0 0]": {"strain_%": [-1.0, 0.0, 1.0], "stress_GPa": [-2.09, 0.0, 2.14], "volume_change_per_unit_strain": 0.45, "lowest_form": {"mean_distance_from_La_to_its_6_nearest_O_Å": [2.34, 2.343, 2.347]}, "saddle": {"mean_distance_from_La_to_its_4_nearest_O_Å": [2.202, 2.209, 2.215]}, "barrier_eV": [1.857, 1.676, 1.492]}}, "run_times": ["r²SCAN relaxation and search for lower states of the perfect supercell, in the DFT code (190 atoms): 121 s on 8 vCPUs (AMD EPYC).", "r²SCAN relaxation and search for lower states, in the DFT code (191 atoms): 104 s on 8 vCPUs (AMD EPYC).", "r²SCAN relaxations and searches for lower states under strain of the perfect supercell, in the DFT code, 3 runs (190 atoms): 175 to 450 s each on 8 vCPUs (AMD EPYC).", "r²SCAN relaxations and searches for lower states under strain, in the DFT code (191 atoms): 1,092 s on 8 vCPUs (AMD EPYC).", "r²SCAN saddle search and search for lower states, in the DFT code (191 atoms): 2,118 s on 8 vCPUs (Intel Xeon).", "r²SCAN saddle searches and searches for lower states under strain, in the DFT code (191 atoms): 4,473 s on 8 vCPUs (Intel Xeon).", "HSE06 relaxation and search for lower states of the perfect supercell, in the DFT code (190 atoms): 25 s on one H200.", "HSE06 relaxation and search for lower states, in the DFT code (191 atoms): 34 s on one H100.", "HSE06 saddle search and search for lower states, in the DFT code (191 atoms): 29 s on one H100.", "PBEsol relaxation and search for lower states of the perfect supercell, in the DFT code (190 atoms): 55 s on 8 vCPUs (AMD EPYC).", "PBEsol relaxation and search for lower states, in the DFT code (191 atoms): 393 s on 8 vCPUs (Intel Xeon).", "PBEsol saddle search and search for lower states, in the DFT code (191 atoms): 69 s on 8 vCPUs (AMD EPYC)."]}